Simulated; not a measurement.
{"step": "CH3C(N)N* → CH3CN* + N*", "face": "Co(0001)", "about": "Part of a network of reactions for the thermal atomic layer deposition of Co on itself. The slab was cut from the crystal at rev-vdW-DF2's lattice (a = 2.478, c = 4.003 Å), and is 6.0 Å thick, with its lowest 50% of atoms held. It's a magnet in rev-vdW-DF2, with up to 1.7 μB on an atom, and the learned potentials that proposed its structures take no spin. In rev-vdW-DF2's tests of this slab with Cl, CO and an adatom, a finer k-mesh than the energies' moved an energy of adsorption by up to 0.02 eV (1.2%), a wider cell (where the site was the same) by 0.01 eV (0.7%), and more held layers by 0.02 eV (0.9%), where the percentages are of those energies' mean size. r²SCAN+rVV10 makes the clean slab a stronger magnet than rev-vdW-DF2 does (1.80 μB an atom against 1.67), and can stand apart on it: counted from CH₄ and H₂, it puts a C atom 0.67 eV higher, against at most 0.13 on the pure metals without spin.", "method": "Plane-wave PAW DFT in our DFT code. rev-vdW-DF2 made the structures and vibrations, from starts that learned potentials proposed, and r²SCAN+rVV10, optB88-vdW and RPBE are single points on those structures. optB88-vdW is close kin to rev-vdW-DF2, so their agreement shows little, and RPBE has no dispersion, so it binds large fragments too weakly. A star marks what is adsorbed. Each fragment is alone in its cell on a clean face, where a film that grows is crowded and rough. Energies are electronic, with no zero-point energy unless they say so. The slab is Co64, with its lowest 32 atoms held, in a cell of 0.85 nm² by 22.5 Å, with a dipole correction. Its k-mesh is 2×2 shifted for structures and 3×3 shifted for energies, which are extrapolated from a Gaussian smearing of 0.2 eV. Each energy had a search for lower electronic states. rev-vdW-DF2's also tested for a magnet, and the other methods have spin only where it found one. Wavenumbers are with the slab held still, so by the reduced mass the stretch of a bond to one of its atoms is too low, by up to about half where that atom is much the lighter. Reactants and products are each at their lowest found, and apart, from runs that aren't among those timed here. Atoms count as bonded within 1.22 times the sum of their covalent radii plus 0.1 Å, and hollows of different stacking aren't told apart.", "search": "The learned potential PET-MAD began 18 scans and 40 guesses with the bonds half made, and refined the lowest, which it also tried at 24 other places. Another learned potential climbed from 32 copies of the lowest tops. DFT tried 3 of the lowest paths, and a lower one may exist. Moves between sites and conformers are taken to be faster than the step. One calculator jumped between all these structures, which is the likely cause of any warning on its trajectory's energy.", "known_errors": ["Against 15 barriers of small molecules on Ru, Rh, Ir and NiAl, derived from measurements (three are those of functionals that match molecular beams, one of them RPBE), the mean absolute error was 0.41 eV (46% of the mean size) in rev-vdW-DF2, 0.50 (55%) in r²SCAN+rVV10, 0.35 (39%) in optB88-vdW and 0.16 (18%) in RPBE. On average rev-vdW-DF2 put the 7 from the gas 0.56 eV (77%) too low, the 5 splittings on the surface 0.29 eV (31%) too low and the 3 recombinations 0.28 eV (22%) too high. In rev-vdW-DF2, 29 differences between them of over 0.2 eV (0.87 on average) were 58% off, and 86% had the right sign. So rev-vdW-DF2 missed our pass mark (0.2 eV and 25%, with differences under 50% off and 85% right in sign). RPBE met it. Trends between faces are barely tested. No measured case had a halogen, a precursor or a large ligand, or was on Mo or a silicide.", "A random 162 steps were searched again on PET-MAD alone, about three times as hard and from another seed. In rev-vdW-DF2 its top was over 0.1 eV lower (about 14% of a typical barrier) in 24, and that much higher in 11. Only 10 of the lower ones were converged saddles that lead to the products, and those were at most 0.5 eV lower.", "As a test of the program alone, VASP made r²SCAN+rVV10 single points on the same structures for 1099 steps of smaller fragments without spin. Its barriers differed from our DFT code's by a mean 0.004 eV (0.6% of their mean size), and by at most 0.03."], "outcome": "The top is a saddle that was converged on DFT's forces, with a negative curvature along its mode. DFT relaxations from its two sides gave the structures before and after it. Those could stop at 0.05 eV/Å, so either may be a shelf and no true minimum.", "top_above_the_reactants_eV": {"rev-vdW-DF2": 0.81, "r²SCAN+rVV10": 1.06, "optB88-vdW": 0.78, "RPBE": 0.84, "range": "0.28 eV, 32% of their mean size (0.28 eV without RPBE)"}, "reaction_energy_eV": {"rev-vdW-DF2": -0.34, "r²SCAN+rVV10": -0.01, "optB88-vdW": -0.33, "RPBE": -0.22, "range": "0.33 eV, 147% of their mean size (0.33 eV without RPBE)", "signs": "too near zero to tell"}, "rates": {"about": "By transition-state theory, at kT/h over the highest in free energy of the top and the two sides, with no tunnelling, diffusion or count of equivalent paths. Where two fragments meet, a constant is per site, and is to be multiplied by both coverages. The adsorbate's atoms vibrate harmonically on a rigid slab, with imaginary modes and those under 50 cm⁻¹ raised to that, which understates the entropy of what is loosely bound.", "°C": [200, 300, 400], "forward": {"rev-vdW-DF2_zero_point_change_to_the_top_eV": -0.06, "rev-vdW-DF2_prefactor_over_the_top_at_300_°C_per_s": "1.5e+13", "log10_rate_constant_per_s": {"rev-vdW-DF2": [5.2, 6.7, 7.7], "r²SCAN+rVV10": [2.5, 4.4, 5.8], "optB88-vdW": [5.4, 6.8, 7.8], "RPBE": [4.9, 6.4, 7.5], "range": [2.9, 2.4, 2.0], "range_without_RPBE": [2.9, 2.4, 2.0]}}, "backward": {"rev-vdW-DF2_zero_point_change_to_the_top_eV": -0.02, "rev-vdW-DF2_prefactor_over_the_top_at_300_°C_per_s": "7.4e+12", "log10_rate_constant_per_s": {"rev-vdW-DF2": [0.8, 2.9, 4.4], "r²SCAN+rVV10": [1.6, 3.6, 5.0], "optB88-vdW": [1.1, 3.2, 4.7], "RPBE": [1.7, 3.7, 5.1], "range": [0.9, 0.8, 0.7], "range_without_RPBE": [0.8, 0.7, 0.6]}}}, "in_rev-vdW-DF2": {"apart": {"CH3C(N)N*": "C to 1 Co; N to 3 Co (×2)", "CH3CN*": "C to 3 Co; N to 3 Co", "N*": "N to 3 Co"}, "along_the_path": {"before": {"eV_against_the_top_on_the_structures_mesh": -0.82, "parting_C5–N7_Å": 1.39, "bonded": "C to 1 Co; N to 3 Co (×2)"}, "top": {"eV_against_the_top_on_the_structures_mesh": 0.0, "parting_C5–N7_Å": 1.96, "bonded": "C to 1 Co; N to 3 Co (×2)"}, "after": {"eV_against_the_top_on_the_structures_mesh": -0.89, "parting_C5–N7_Å": 3.11, "bonded": "C to 3 Co; N to 3 Co (×2)"}}, "at_the_top": {"bonds_to_the_slab_Å": {"C5–Co(s)": [1.91], "N6–Co(s)": [1.92, 1.96, 2.09], "N7–Co(s)": [1.78, 1.79, 1.87]}, "own_bonds_Å": {"C1–H2": 1.1, "C1–H3": 1.1, "C1–H4": 1.1, "C1–C5": 1.47, "C5–N6": 1.28}, "bader_charge_e": -1.22, "bader_charges_e": {"C1": 0.07, "H2": 0.05, "H3": 0.05, "H4": 0.05, "C5": 0.6, "N6": -1.2, "N7": -0.85}, "work_function_eV": {"clean": 5.21, "with_it": 4.45}, "d_band_centre_of_the_bonded_atoms_when_clean_eV": -1.39, "moment_of_the_cell_μB": {"clean": 106.89, "with_it": 104.05}, "largest_move_of_a_slab_atom_Å": 0.09, "wavenumbers_cm-1": "399i 107 144 153 237 304 328 415 468 509 517 902 958 1026 1339 1402 1413 1529 2937 2995 3049", "structure_Å": "C1 0.00 0.00 3.24; H2 -0.68 -0.38 4.01; H3 0.92 -0.60 3.23; H4 0.24 1.05 3.47; C5 -0.66 -0.06 1.92; N6 -1.71 0.44 1.39; N7 -0.36 -1.82 1.11; Co(s) -0.27 -0.28 0.06; Co(s) -2.88 -0.29 0.06; Co(s) -1.58 1.89 0.07; Co(s) -1.62 -2.49 0.04; Co(s) 0.95 -2.45 0.08"}}, "doubts": ["Some of these results are doubtful; see the notes after them."], "notes_on_the_results": {"doubts": ["The top had the program's warning on its electronic state: unconfirmed state."]}, "run_times": ["a search for a fragment's poses with the learned potential PET-MAD (71 atoms): 348 s on 16 vCPUs (AMD EPYC).", "a search for a step's saddles with the learned potential PET-MAD (71 atoms): 912 s on 16 vCPUs (Intel Xeon).", "rev-vdW-DF2 search for a saddle and its ends in our DFT code, with the learned potential PET-MAD choosing the steps (71 atoms): 1,104 s on 16 vCPUs (AMD EPYC).", "rev-vdW-DF2 relaxation of a slab in our DFT code (64 atoms): 82 s on 16 vCPUs (Intel Xeon).", "rev-vdW-DF2 single point on a slab in our DFT code, with a search for lower electronic states, 3 runs (64 to 71 atoms): 138 to 548 s each on 16 vCPUs (Intel Xeon).", "r²SCAN+rVV10 single point on a slab in our DFT code, with a search for lower electronic states, 2 runs (64 to 71 atoms): 241 to 497 s each on 16 vCPUs (AMD EPYC).", "optB88-vdW single point on a slab in our DFT code, with a search for lower electronic states, 2 runs (64 to 71 atoms): 186 to 277 s each on 16 vCPUs (AMD EPYC, Intel Xeon).", "RPBE single point on a slab in our DFT code, with a search for lower electronic states, 2 runs (64 to 71 atoms): 124 to 247 s each on 16 vCPUs (AMD EPYC, Intel Xeon).", "searches for saddles and their ends with a learned potential, and not DFT (71 atoms): 8 s on one shared H100.", "rev-vdW-DF2 force constants of an adsorbate by finite differences in our DFT code, 2 runs (71 atoms): 432 to 741 s each on 16 vCPUs (AMD EPYC)."]}